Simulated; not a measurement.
{"formula": "Ba2YGeS5", "space_group": "Cmc2_1", "property": "electric field gradients and quadrupole couplings", "method": {"name": "r²SCAN+rVV10", "program": "dft", "known_error": "In our tests on 74 crystals, 83 quadrupole couplings of various elements lay typically 10% from the measured ones, and within 25% four times in five, though small ones can be far off."}, "notes": ["The gradients are for atoms at rest. Vzz is the tensor's principal value of largest size. A coupling is the size of eQVzz/h, for the isotope's tabulated quadrupole moment Q (Stone, IAEA, INDC(NDS)-0833, 2021). A site's number counts its element's sites in the structure's order."], "caution": "Some of these results are doubtful; see the notes after them.", "structure": {"cell": {"a": 4.294, "b": 17.641, "c": 12.523}, "sites": [["Ba", "4a", 0, 0.1187, 0], ["Ba", "4a", 0, 0.1277, 0.3574], ["Y", "4a", 0, 0.2023, 0.6596], ["Ge", "4a", 0, 0.4472, 0.2509], ["S", "4a", 0, 0.04, 0.6753], ["S", "4a", 0, 0.2997, 0.0229], ["S", "4a", 0, 0.319, 0.309], ["S", "4a", 0, 0.3495, 0.6774], ["S", "4a", 0, 0.4983, 0.9129]], "relaxed_in": "r²SCAN+rVV10", "starting_structure": "a calculated one from the Alexandria database"}, "values": {"sites": {"Ba1": {"Vzz_1e21_V_per_m2": 5.95, "asymmetry": 0.62, "isotope": "137Ba", "quadrupole_coupling_size_MHz": 34.0, "highest_NQR_line_MHz": 18.0}, "Ba2": {"Vzz_1e21_V_per_m2": -7.47, "asymmetry": 0.59, "isotope": "137Ba", "quadrupole_coupling_size_MHz": 42.7, "highest_NQR_line_MHz": 22.5}, "Y": {"Vzz_1e21_V_per_m2": 5.0, "asymmetry": 0.54}, "Ge": {"Vzz_1e21_V_per_m2": -9.16, "asymmetry": 0.54, "isotope": "73Ge", "quadrupole_coupling_size_MHz": 43.4, "highest_NQR_line_MHz": 7.06}, "S1": {"Vzz_1e21_V_per_m2": 16.8, "asymmetry": 0.16, "Vzz_axis": "along a", "isotope": "33S", "quadrupole_coupling_size_MHz": 28.2, "highest_NQR_line_MHz": 14.1}, "S2": {"Vzz_1e21_V_per_m2": 2.4, "asymmetry": 0.22, "Vzz_axis": "along a", "isotope": "33S", "quadrupole_coupling_size_MHz": 4.03, "highest_NQR_line_MHz": 2.03}, "S3": {"Vzz_1e21_V_per_m2": 9.12, "asymmetry": 0.39, "Vzz_axis": "towards a neighbouring Ge", "isotope": "33S", "quadrupole_coupling_size_MHz": 15.3, "highest_NQR_line_MHz": 7.85}, "S4": {"Vzz_1e21_V_per_m2": -1.18, "asymmetry": 0.91, "Vzz_axis": "towards a neighbouring Y", "isotope": "33S", "quadrupole_coupling_size_MHz": 1.99, "highest_NQR_line_MHz": 1.12}, "S5": {"Vzz_1e21_V_per_m2": 13.3, "asymmetry": 0.03, "Vzz_axis": "towards a neighbouring Ge", "isotope": "33S", "quadrupole_coupling_size_MHz": 22.2, "highest_NQR_line_MHz": 11.1}}}, "ground_state": {"method": "r²SCAN+rVV10", "program": "dft", "energy_above_hull_meV_per_atom": 71, "magnetic_order": "none"}, "notes_on_the_results": {"notes": ["By Löwdin's projections, S1's p orbital along the axis of Vzz holds 1.22 electrons, and the two across it 1.67 each on average; S3's p orbital along the axis of Vzz holds 1.40 electrons, and the two across it 1.66 each on average; S5's p orbital along the axis of Vzz holds 1.32 electrons, and the two across it 1.67 each on average. These counts move charge from anions to cations, so they compare only between sites with like neighbours, and to about 0.03 electron. In our tests such counts followed large changes of a gradient, but not always those of about 10%.", "At Ba1, Ba2, Y and Ge, a coarser mesh of k-points may change the gradient by up to a quarter, or by 0.04 × 10²¹ V/m² where it is small.", "Where the asymmetry is near 1, Vzz's sign and axis say little."]}, "run_times": {"this_property": ["r²SCAN+rVV10 single point with electric field gradients, 2 runs (18 atoms): 39 s (432 k-points) and 55 s (180 k-points) on 16 vCPUs.", "r²SCAN+rVV10 single point (18 atoms, 180 k-points): 39 s on 16 vCPUs (AMD EPYC).", "Together these used 35 vCPU-minutes."]}}